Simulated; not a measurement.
{"series": "Reduction of M(III) with only water's ligands, at a net charge of +3, to M(II), with no proton", "what_changes": "the element M", "about": "These values are gathered from the members' own records, and the series may have further members that aren't given here. A pair of members is compared in the methods that have both. The methods disagree on it if two put it in opposite orders, each by more than any stated margin, and it's otherwise too close to tell if one is within that margin. Signs are counted likewise. A percentage is null where the mean size is within the margin. Agreement between methods doesn't show that they're right.", "quantities": [{"quantity": "standard potential against the hydrogen electrode, in V, with 12 outer waters", "methods_and_checks": ["Single points in def2-TZVPD and SMD water, with any CCSD(T) in a local approximation (DLPNO) and near its basis limit, on B3LYP-D4's structures and vibrations of the lowest forms that a learned potential proposed, at 25 °C. Any CCSD(T) has ωB97M-V's outer waters. All methods share their arrangements, which scatter by about 6 kJ/mol a solute, so small differences between members may be chance. Against 76 potentials that were measured, or follow from measured constants, ωB97M-V's values with 12 outer waters were 0.20 V off on average (34% of their mean size), with a mean error of +0.12. The other methods' average misses were: PBE0-D3(BJ) 0.19, r²SCAN-D4 0.31, CCSD(T) 0.08 (on 12). Between like-charged cases that differ only in the ion or the ligand, the 104 changes were off by 35% of their measured mean size, and 96% of the 83 of 0.2 V or more had the right sign. Within one oxidation state, the 46 changes were off by 14% of their measured mean size, and 100% of the 35 of 0.2 V or more had the right sign. The check of ωB97M-V, whose marks were 0.3 V, 50% and 85%, was passed."], "members": [{"member": "V", "note": "[V(H₂O)₆]³⁺ + e⁻ ⇌ [V(H₂O)₆]²⁺.", "ωB97M-V": -0.19, "PBE0-D3(BJ)": -0.19, "r²SCAN-D4": -0.42}, {"member": "Cr", "note": "[Cr(H₂O)₆]³⁺ + e⁻ ⇌ [Cr(H₂O)₆]²⁺.", "ωB97M-V": -0.38, "PBE0-D3(BJ)": -0.35, "r²SCAN-D4": -0.9}, {"member": "Mn", "note": "[Mn(H₂O)₆]³⁺ + e⁻ ⇌ [Mn(H₂O)₆]²⁺.", "ωB97M-V": 1.62, "PBE0-D3(BJ)": 1.53, "r²SCAN-D4": 0.96}, {"member": "Fe", "note": "[Fe(H₂O)₆]³⁺ + e⁻ ⇌ [Fe(H₂O)₆]²⁺.", "ωB97M-V": 1.03, "PBE0-D3(BJ)": 0.91, "r²SCAN-D4": 0.36}, {"member": "Co", "note": "[Co(H₂O)₆]³⁺ + e⁻ ⇌ [Co(H₂O)₆]²⁺.", "ωB97M-V": 1.86, "PBE0-D3(BJ)": 2.07, "r²SCAN-D4": 1.13}, {"member": "Ni", "note": "[Ni(H₂O)₆]³⁺ + e⁻ ⇌ [Ni(H₂O)₆]²⁺.", "ωB97M-V": 2.82, "PBE0-D3(BJ)": 2.73, "r²SCAN-D4": 1.96}, {"member": "Cu", "note": "[Cu(H₂O)₆]³⁺ + e⁻ ⇌ [Cu(H₂O)₆]²⁺. Its record lists a doubt.", "ωB97M-V": 2.74, "PBE0-D3(BJ)": 2.57, "r²SCAN-D4": 1.73}, {"member": "Ru", "note": "[Ru(H₂O)₆]³⁺ + e⁻ ⇌ [Ru(H₂O)₆]²⁺. Its record lists a doubt.", "ωB97M-V": 0.31, "PBE0-D3(BJ)": 0.12, "r²SCAN-D4": -0.23}], "agreement": {"margin": 0.05, "all methods": {"on_each_member's_sign": {"agree": 7, "disagree": 1}, "on_each_pair's_order": {"agree": 28, "disagree": 0}}, "PBE0-D3(BJ) against ωB97M-V": {"on_each_member's_sign": {"agree": 8, "disagree": 0}, "on_each_pair's_order": {"agree": 28, "disagree": 0}, "mean_difference": -0.0525, "mean_absolute_difference_as_percent_of_the_mean_size": 8.2, "mean_absolute_difference_in_changes_between_members_as_percent_of_their_mean_size": 9.8}, "r²SCAN-D4 against ωB97M-V": {"on_each_member's_sign": {"agree": 7, "disagree": 1}, "on_each_pair's_order": {"agree": 28, "disagree": 0}, "mean_difference": -0.653, "mean_absolute_difference_as_percent_of_the_mean_size": 47.7, "mean_absolute_difference_in_changes_between_members_as_percent_of_their_mean_size": 18.3}}}, {"quantity": "standard potential against the hydrogen electrode, in V, with no outer waters", "methods_and_checks": ["Single points in def2-TZVPD and SMD water, with any CCSD(T) in a local approximation (DLPNO) and near its basis limit, on B3LYP-D4's structures and vibrations of the lowest forms that a learned potential proposed, at 25 °C. Each species' form was chosen by ωB97M-V, allowing for outer waters, and so needn't be its lowest without them, or in another method. Against 76 potentials that were measured, or follow from measured constants, ωB97M-V's values with no outer waters were 0.47 V off on average (83% of their mean size), with a mean error of +0.43. The other methods' average misses were: PBE0-D3(BJ) 0.36, r²SCAN-D4 0.27, LC-ωPBE-D3(BJ) 0.44, CCSD(T) 0.29 (on 12). Between like-charged cases that differ only in the ion or the ligand, the 104 changes were off by 29% of their measured mean size, and 99% of the 83 of 0.2 V or more had the right sign. Within one oxidation state, the 46 changes were off by 18% of their measured mean size, and 100% of the 35 of 0.2 V or more had the right sign. The check of ωB97M-V, whose marks were 0.3 V, 50% and 85%, was missed."], "members": [{"member": "V", "note": "[V(H₂O)₆]³⁺ + e⁻ ⇌ [V(H₂O)₆]²⁺.", "ωB97M-V": 0.74, "PBE0-D3(BJ)": 0.57, "r²SCAN-D4": 0.38, "LC-ωPBE-D3(BJ)": 0.66}, {"member": "Cr", "note": "[Cr(H₂O)₆]³⁺ + e⁻ ⇌ [Cr(H₂O)₆]²⁺.", "ωB97M-V": 0.56, "PBE0-D3(BJ)": 0.38, "r²SCAN-D4": -0.11, "LC-ωPBE-D3(BJ)": 0.46}, {"member": "Mn", "note": "[Mn(H₂O)₆]³⁺ + e⁻ ⇌ [Mn(H₂O)₆]²⁺.", "ωB97M-V": 2.62, "PBE0-D3(BJ)": 2.4, "r²SCAN-D4": 1.93, "LC-ωPBE-D3(BJ)": 2.44}, {"member": "Fe", "note": "[Fe(H₂O)₆]³⁺ + e⁻ ⇌ [Fe(H₂O)₆]²⁺.", "ωB97M-V": 1.97, "PBE0-D3(BJ)": 1.67, "r²SCAN-D4": 1.2, "LC-ωPBE-D3(BJ)": 1.95}, {"member": "Co", "note": "[Co(H₂O)₆]³⁺ + e⁻ ⇌ [Co(H₂O)₆]²⁺.", "ωB97M-V": 2.9, "PBE0-D3(BJ)": 2.93, "r²SCAN-D4": 2.07, "LC-ωPBE-D3(BJ)": 2.76}, {"member": "Ni", "note": "[Ni(H₂O)₆]³⁺ + e⁻ ⇌ [Ni(H₂O)₆]²⁺.", "ωB97M-V": 3.98, "PBE0-D3(BJ)": 3.73, "r²SCAN-D4": 3.06, "LC-ωPBE-D3(BJ)": 3.73}, {"member": "Cu", "note": "[Cu(H₂O)₆]³⁺ + e⁻ ⇌ [Cu(H₂O)₆]²⁺. Its record lists a doubt.", "ωB97M-V": 3.8, "PBE0-D3(BJ)": 3.44, "r²SCAN-D4": 2.65, "LC-ωPBE-D3(BJ)": 3.63}, {"member": "Ru", "note": "[Ru(H₂O)₆]³⁺ + e⁻ ⇌ [Ru(H₂O)₆]²⁺. Its record lists a doubt.", "ωB97M-V": 1.13, "PBE0-D3(BJ)": 0.78, "r²SCAN-D4": 0.49, "LC-ωPBE-D3(BJ)": 0.8}], "agreement": {"margin": 0.05, "all methods": {"on_each_member's_sign": {"agree": 7, "disagree": 1}, "on_each_pair's_order": {"agree": 28, "disagree": 0}}, "PBE0-D3(BJ) against ωB97M-V": {"on_each_member's_sign": {"agree": 8, "disagree": 0}, "on_each_pair's_order": {"agree": 28, "disagree": 0}, "mean_difference": -0.225, "mean_absolute_difference_as_percent_of_the_mean_size": 10.5, "mean_absolute_difference_in_changes_between_members_as_percent_of_their_mean_size": 8.9}, "r²SCAN-D4 against ωB97M-V": {"on_each_member's_sign": {"agree": 7, "disagree": 1}, "on_each_pair's_order": {"agree": 28, "disagree": 0}, "mean_difference": -0.754, "mean_absolute_difference_as_percent_of_the_mean_size": 34.1, "mean_absolute_difference_in_changes_between_members_as_percent_of_their_mean_size": 16.6}, "LC-ωPBE-D3(BJ) against ωB97M-V": {"on_each_member's_sign": {"agree": 8, "disagree": 0}, "on_each_pair's_order": {"agree": 28, "disagree": 0}, "mean_difference": -0.159, "mean_absolute_difference_as_percent_of_the_mean_size": 7.2, "mean_absolute_difference_in_changes_between_members_as_percent_of_their_mean_size": 7.3}}}]}